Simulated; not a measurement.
{"what": "Modifying a surface, as before an etch: added I, on bare Cu(110)", "coverage": "6 I atoms in the cell, which is 8.4 per nm², or 3/4 for each (1×1) cell of the unreconstructed face", "series": "The coverage changes, through 1, 2, 4, 6 and 8 in the cell.", "method": "Plane-wave PAW DFT in our DFT code, with a smooth cutoff centred on 570 eV, a Γ-centred 3×5 mesh, a dipole correction, and Gaussian smearing of 0.2 eV, extrapolated to zero. Slabs and gases were relaxed in r²SCAN+rVV10. RPBE and rev-vdW-DF2 are single points on the r²SCAN+rVV10 structures and lattice, and of those only rev-vdW-DF2 has dispersion. The cell keeps the untreated lattice, so a modified layer can be strained. Energies have no zero-point, thermal or spin–orbit terms, and none is a barrier. Each slab's energy had a search for lower electronic states, spin-polarised ones included. Each gas is the lowest of a few shapes, in each functional's own lowest spin, which needn't be the measured ground state.", "starting_surface": "Cu₆₄, over 71.7 Å². The slab was cut from the bulk crystal, with 8 atomic layers. The lowest 3 are held at the bulk's places.", "search": "Basin hopping with short anneals, on the learned potentials PET-MAD-XS and PET-MAD-S (1.6), which have no spin, tried 7,694 structures, with the added atoms on the surface, in its bonds and beneath it. From the lowest, 200 more were tried on another learned potential. The lowest structures at a lower coverage (repeated at other sites) and with other added elements were also tried here, first on a learned potential. The surface's own atoms could move, but none was added or lost. A structure didn't count if a molecule had come off, if two like added atoms had bonded, if one lay among the held atoms, or if it stood over 6 Å above the starting top. DFT calculated 20 of them and relaxed 10, with PET-MAD-S choosing the optimiser's steps. DFT ranked them without spin, apart from the few that had a search for lower states, and then tried 16 of the others again with spin. The lowest in this cell needn't be the real surface's form, nor one that it can reach.", "known_errors": "This kind's check against measurements passed for structures, and missed for energies and levels. In r²SCAN+rVV10, 25 bond lengths of adatoms on metals, Si and Ge were off by a mean 1.3% (0.03 Å), and the commonest site was right in all 30 layers, though for I on Ni(100) the lowest structure was a rebuilt one, and not the measured overlayer. It overbound H, O, Cl and I on metals by a mean 12% of the bond to the free atom (0.41 eV in 14 cases, against a mark of 8%), and by 28% in the four with a halogen. On those 14, rev-vdW-DF2 erred by 12% and RPBE by 5%. They take the lowest calculated coverage, which can be below the measured one. In r²SCAN+rVV10, eight changes of a work function, ionisation energy or electron affinity were off by a mean 38% (0.51 eV, against a mark of 25%), and 11 of 12 measured signs were right. The largest error was 87% (2.6 eV), for O on diamond, where the search found a rebuilt layer that the real surface needn't have. Against nine measured enthalpies of reactions among main-group gases, the bare electronic energies were off by a mean 2% (0.16 eV) in r²SCAN+rVV10, 8% in RPBE, 5% in rev-vdW-DF2 and 2% in HSE06. Against four of tungsten's fluorides, which also lack spin–orbit coupling, r²SCAN+rVV10 overbound by a mean 7% (0.9 eV). Removal energies haven't been checked against measurements, and aren't etch rates. They can jump by several eV between coverages, with how well the hole heals. Of about 1,600 whose remaining atoms another calculation also reached, a fifth were over 10% lower with the rest in its lowest known form. RPBE's removal energies can be far below the others'. In one test each on Si, TiN and HfO₂, relaxing the slabs in RPBE at its own volume raised them by 1, 5 and 19% (up to 0.65 eV), which closed under a fifth of that difference. A second search, twice as hard and from another seed, ended over 0.05 eV a cell above or below the first in 3 of 78 plain overlayers, and in 33 of 76 rebuilt layers. Those 33 differed by a median 3% of the mean reaction energy (0.04 eV), and four by over 10%. On the same structures and one k-point, VASP differed from our DFT code by a mean 0.7% in both 173 reaction energies (0.01 eV) and 100 removal energies (0.03 eV). Lower structures can still have been missed. A rebuilt layer's shift of levels depends on the structure that its search ended in, which all the methods share. In 76 such layers a second search moved it by a mean 22% (0.24 eV) in r²SCAN+rVV10, and by up to 2 eV, with a change of sign. It moved 78 plain overlayers' shifts by a mean 4%, and seven of those by 0.05 to 0.5 eV.", "lowest_structure_in_r²SCAN+rVV10": "Back bonds broken in the cell: 10. Added atoms that lie beneath a neighbour: 1. Atoms other than H, N, O, S and halogens that lie over 1.2 Å from the starting places that they best match: 2 Cu (up to 4.6 Å). New bonds among the surface's own atoms: 7 Cu–Cu.", "reaction_energies_eV (negative is downhill)": [{"reaction": "1/2 I₂(g) → I(surface)", "mean_from_the_starting_surface": {"r²SCAN+rVV10": -1.72, "RPBE": -0.84, "rev-vdW-DF2": -1.45}, "methods_on_its_sign": "they agree", "mean_from_4_to_6_in_the_cell": {"r²SCAN+rVV10": -0.63, "RPBE": 0.13, "rev-vdW-DF2": -0.52}}, {"reaction": "I(g) → I(surface)", "mean_from_the_starting_surface": {"r²SCAN+rVV10": -2.77, "RPBE": -1.84, "rev-vdW-DF2": -2.57}, "methods_on_its_sign": "they agree"}, {"reaction": "HI(g) → I(surface) + 1/2 H₂(g)", "mean_from_the_starting_surface": {"r²SCAN+rVV10": -1.68, "RPBE": -0.8, "rev-vdW-DF2": -1.44}, "methods_on_its_sign": "they agree"}], "taking_off_an_atom": {"about": "The energy to take one atom of the surface into the gas, alone or with ligands from within 5 Å. PET-MAD-S ranked up to 12 unlike atoms that have enough within that reach, mostly with only their own and the nearest others, and DFT relaxed what the easiest of those left behind. That had no further search, so each value is an upper bound on its reaction's energy in this cell. A lone atom was taken from a modified site. Bonds and moves are net changes, since a like atom can drop into the hole. Only these products were tried.", "from_this_surface": [{"leaves_as": "Cu(g)", "its_unpaired_electrons_in_r²SCAN+rVV10": 1, "energy_eV": {"r²SCAN+rVV10": 4.31, "RPBE": 3.09, "rev-vdW-DF2": 3.76}, "methods_on_the_sign": "they agree", "bonds_cut": {"Cu–Cu": 8, "Cu–I": 2}, "atoms_tried": 10, "largest_move_of_the_rest_Å": 0.34}, {"leaves_as": "CuI(g)", "its_unpaired_electrons_in_r²SCAN+rVV10": 0, "energy_eV": {"r²SCAN+rVV10": 3.08, "RPBE": 1.02, "rev-vdW-DF2": 2.52}, "methods_on_the_sign": "they agree", "bonds_cut": {"Cu–Cu": 7, "Cu–I": 4}, "net_bonds_gained_by_the_rest": {"Cu–I": 3}, "its_ligands": "It had 1 of its 1 ligand already.", "atoms_tried": 12, "largest_move_of_the_rest_Å": 0.97}, {"leaves_as": "CuI₂(g)", "its_unpaired_electrons_in_r²SCAN+rVV10": 1, "energy_eV": {"r²SCAN+rVV10": 2.0, "RPBE": -0.23, "rev-vdW-DF2": 1.61}, "methods_on_the_sign": "they disagree, though the two with dispersion agree", "bonds_cut": {"Cu–Cu": 6, "Cu–I": 5}, "net_bonds_gained_by_the_rest": {"Cu–Cu": 2, "Cu–I": 6}, "its_ligands": "It had 2 of its 2 ligands, but by the net change it left 1 of those behind, and took 1 from other atoms.", "atoms_tried": 12, "largest_move_of_the_rest_Å": 2.67}], "from_the_starting_surface": [{"leaves_as": "Cu(g)", "its_unpaired_electrons_in_r²SCAN+rVV10": 1, "energy_eV": {"r²SCAN+rVV10": 4.51, "RPBE": 3.31, "rev-vdW-DF2": 3.91}, "methods_on_the_sign": "they agree", "bonds_cut": {"Cu–Cu": 7}, "atoms_tried": 3, "largest_move_of_the_rest_Å": 0.06}]}, "the_modified_layer": {"about": "All in r²SCAN+rVV10, as means over each group. For the surface's own atoms, two numbers are the values before and after the modification. Bonds are judged by distance. A back bond joins two of the starting surface's atoms, other than H and terminal groups, and counts as broken once it's 25% longer or another atom has gone into it. ICOHP (more negative for a stronger covalent bond, and not a bond energy) and the bond order ICOBI come from our DFT code's own, still provisional projection, and compare only between bonds of the same elements. Bader's charges are left out where their basins are in doubt. Löwdin's depend on the projection, and show only trends.", "added_atoms": [{"atoms": "3 I, bonded to 2 Cu", "height_over_those_Å": 1.93, "Bader_charge_e": -0.31, "Löwdin_charge_e": -0.34, "I–Cu": {"length_Å": 2.581, "range_Å": [2.53, 2.64], "ICOHP_eV": -1.49, "ICOBI": 0.25}}, {"atoms": "2 I, bonded to 4 Cu", "height_over_those_Å": 1.62, "Bader_charge_e": -0.28, "Löwdin_charge_e": -0.27, "I–Cu": {"length_Å": 2.703, "range_Å": [2.51, 2.92], "ICOHP_eV": -0.98, "ICOBI": 0.15}}, {"atoms": "1 I, bonded to 3 Cu, with at least one of those over 0.6 Å above it", "height_over_those_Å": 0.99, "Bader_charge_e": -0.24, "Löwdin_charge_e": -0.25, "I–Cu": {"length_Å": 2.685, "ICOHP_eV": -1.05, "ICOBI": 0.15}}], "lowest_and_highest_added_atom_over_the_starting_top_Å": [0.67, 3.71], "mean_distance_to_the_nearest_like_added_atom_Å": {"I": 3.66}, "the_surface's_atoms": [{"atoms": "6 Cu, bonded to 1 I of the added atoms", "rise_Å": -0.01, "Bader_charge_e": [-0.01, 0.08], "change_of_Löwdin_charge_e": 0.11, "back_bonds_an_atom": {"before": 9.0, "kept": 8.2, "broken": 0.8, "new": {"Cu": 0.7}}, "kept_back_bonds": {"to": "Cu", "length_Å": [2.499, 2.515], "ICOHP_eV": [-0.87, -0.85], "ICOBI": [0.123, 0.117]}}, {"atoms": "4 Cu, bonded to 2 I of the added atoms", "rise_Å": 0.43, "Bader_charge_e": [0.0, 0.18], "change_of_Löwdin_charge_e": 0.21, "back_bonds_an_atom": {"before": 7.0, "kept": 5.5, "broken": 1.5, "new": {"Cu": 1.5}}, "kept_back_bonds": {"to": "Cu", "length_Å": [2.476, 2.543], "ICOHP_eV": [-0.93, -0.8], "ICOBI": [0.142, 0.117]}}, {"atoms": "1 Cu, bonded to 3 I of the added atoms", "rise_Å": 1.45, "Bader_charge_e": [0.0, 0.25], "change_of_Löwdin_charge_e": 0.31, "back_bonds_an_atom": {"before": 7.0, "kept": 2.0, "broken": 5.0, "new": {"Cu": 3.0}}, "kept_back_bonds": {"to": "Cu", "length_Å": [2.488, 2.629], "ICOHP_eV": [-0.98, -0.65], "ICOBI": [0.151, 0.106]}}], "broken_back_bonds_in_the_cell": 10}, "levels_eV": {"work_function_before_and_after": {"r²SCAN+rVV10": [4.54, 5.2], "RPBE": [4.3, 4.92], "rev-vdW-DF2": [4.73, 5.22]}, "its_change": {"r²SCAN+rVV10": 0.66, "RPBE": 0.62, "rev-vdW-DF2": 0.49}}, "other_structures": {"others_that_r²SCAN+rVV10_relaxed_to_within_0.01_to_0.2_eV_a_cell": 3, "some_with_other_sites_or_bonds (which needn't be the next lowest)": [{"r²SCAN+rVV10_energy_above_this_one_eV_a_cell": 0.17, "added_atoms": "2 I bonded to 3 Cu; 2 I bonded to 5 Cu; 1 I bonded to 1 Cu; 1 I bonded to 2 Cu. Broken bonds of the surface's own: 11. New ones: 8."}, {"r²SCAN+rVV10_energy_above_this_one_eV_a_cell": 0.19, "added_atoms": "2 I bonded to 1 Cu; 2 I bonded to 2 Cu; 2 I bonded to 4 Cu. Broken bonds of the surface's own: 12. New ones: 8."}, {"r²SCAN+rVV10_energy_above_this_one_eV_a_cell": 0.57, "added_atoms": "6 I bonded to 2 Cu. Broken bonds of the surface's own: 0."}]}, "structure": {"about": "Relaxed in r²SCAN+rVV10, in Cartesian Å, and without its 32 deepest atoms.", "cell": [[10.07, 0.0, 0.0], [0.0, 7.121, 0.0], [0.0, 0.0, 28.0]], "added": ["I 7.48 5.59 14.43", "I 4.31 3.69 13.13", "I 1.01 5.30 12.66", "I 7.74 1.83 12.62", "I 1.36 1.67 12.25", "I 4.52 0.00 11.40"], "others": ["Cu 6.25 5.21 12.18", "Cu 8.63 5.33 12.14", "Cu 2.58 3.59 10.87", "Cu 7.50 7.12 10.82", "Cu 10.07 7.08 10.81", "Cu 10.07 3.57 10.81", "Cu 7.54 3.55 10.76", "Cu 5.05 3.55 10.71", "Cu 8.80 5.35 9.59", "Cu 6.31 5.36 9.57", "Cu 1.26 1.76 9.56", "Cu 8.81 1.75 9.54", "Cu 1.27 5.34 9.53", "Cu 3.76 5.37 9.53", "Cu 3.78 1.77 9.51", "Cu 6.29 1.77 9.48", "Cu 2.52 3.56 8.34", "Cu 10.05 3.56 8.31", "Cu 0.01 7.11 8.30", "Cu 7.56 7.12 8.28", "Cu 7.55 3.56 8.28", "Cu 5.04 3.58 8.28", "Cu 2.50 0.00 8.27", "Cu 5.05 7.11 8.24", "Cu 1.26 1.79 7.05", "Cu 1.26 5.33 7.04", "Cu 6.30 5.34 7.03", "Cu 8.81 5.34 7.03", "Cu 3.77 5.34 7.03", "Cu 3.77 1.78 7.03", "Cu 8.81 1.78 7.02", "Cu 6.29 1.78 7.01"]}, "run_times": ["r²SCAN+rVV10 relaxation of the starting surface in our DFT code, with other functionals' single points (64 atoms): 1,625 s on 16 vCPUs (AMD EPYC).", "r²SCAN+rVV10 relaxations of a gas in our DFT code, with other functionals' single points, 7 runs (1 to 3 atoms): 29 to 1,173 s each on 8 vCPUs (AMD EPYC).", "relaxations with the treatment undone, on the learned potential PET-MAD-S (1.6): 21 s on 32 vCPUs (AMD EPYC 9755).", "r²SCAN+rVV10 relaxations of the surfaces that products leave behind, in our DFT code, with other functionals' single points, 2 runs (63 to 69 atoms): 877 to 3,283 s each on 32 vCPUs (AMD EPYC, Intel Xeon).", "basin hopping on the learned potentials PET-MAD-XS and PET-MAD-S (1.6), 2 runs (70 atoms): 713 to 793 s each on 16 vCPUs (AMD EPYC, Intel Xeon).", "random changes to structures, with no calculation: 6 s on 4 vCPUs (AMD EPYC).", "relaxations with a learned potential, and not DFT, 3 runs (70 atoms): 1 to 22 s each on one shared H100.", "r²SCAN+rVV10 relaxations of a coverage's candidates in our DFT code, with other functionals' single points, 2 runs (70 atoms): 6,381 to 9,495 s each on 32 vCPUs (Intel Xeon)."]}